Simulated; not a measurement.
{"material": "amorphous Si₈₂La₁₂Al₆ oxynitride with 48% N", "nominal_atomic_percent": {"Al": 2.36, "La": 4.72, "N": 29.1, "O": 31.53, "Si": 32.28}, "how_its_cells_were_made": "The learned potential PET-MAD-S 1.6 cooled 6 melts of about 100 atoms (starting temperature 3700 to 4000 K) at 82 to 88 K/ps, with its pressure corrected to DFT's, to 45% of their starting temperature, and then to 300 K in a few ps. VASP, in r²SCAN+rVV10 without spin, then relaxed each glass's atoms and volume at 0 K. Springs kept the hot anions from pairing. So fast a quench leaves more disorder than a real glass has, and the composition may really crystallise or unmix.", "cell": "Number 1 of 6. One cell's values scatter about the glass's.", "atoms_in_the_cell": {"Al": 2, "La": 5, "N": 29, "O": 31, "Si": 32}, "structure": {"method": "A learned potential's quench, last relaxed in r²SCAN+rVV10 by our DFT code.", "cubic_cell_side_angstrom": 10.765, "positions_angstrom": {"Al": [[9.99, 8.93, 9.21], [6.17, 5.15, 9.8]], "La": [[6.32, 1.23, 10.0], [7.97, 1.11, 3.1], [2.97, 9.37, 1.8], [10.43, 5.85, 6.52], [6.67, 5.13, 6.24]], "N": [[1.63, 10.7, 8.48], [10.36, 10.49, 10.24], [8.96, 5.46, 4.6], [4.66, 10.13, 9.07], [2.18, 6.02, 6.21], [0.97, 4.18, 8.03], [6.11, 0.73, 4.69], [3.65, 1.91, 8.9], [5.31, 2.72, 6.52], [5.29, 4.39, 1.94], [3.32, 0.22, 4.03], [7.04, 0.08, 7.59], [7.54, 9.08, 5.35], [1.21, 10.43, 5.67], [2.57, 0.4, 10.75], [10.61, 3.44, 5.32], [9.58, 3.82, 10.27], [2.31, 2.2, 6.28], [8.55, 7.22, 6.99], [9.79, 3.18, 2.89], [7.42, 3.16, 4.65], [8.72, 1.65, 0.89], [1.18, 2.48, 10.26], [5.11, 9.68, 6.19], [5.03, 6.9, 5.57], [0.71, 5.67, 10.55], [9.71, 9.86, 7.46], [10.52, 1.5, 7.33], [3.67, 2.82, 1.01]], "O": [[7.73, 3.93, 1.63], [10.49, 7.99, 1.0], [0.69, 9.22, 3.19], [5.22, 9.08, 3.79], [6.71, 6.06, 0.38], [8.51, 0.78, 5.76], [6.96, 3.59, 9.56], [4.74, 2.75, 3.84], [8.78, 4.24, 7.6], [1.7, 4.01, 3.2], [10.48, 8.25, 5.47], [7.09, 6.23, 2.94], [8.61, 7.92, 9.56], [6.83, 5.97, 8.46], [4.51, 4.8, 10.05], [1.12, 1.57, 3.8], [2.91, 5.45, 1.29], [0.57, 7.85, 8.89], [2.34, 8.0, 0.19], [9.13, 7.9, 3.26], [8.43, 1.82, 8.67], [2.67, 6.3, 8.87], [3.7, 4.28, 7.62], [3.35, 6.04, 3.75], [2.46, 8.18, 4.75], [7.64, 10.29, 10.62], [5.93, 1.52, 1.79], [9.43, 5.77, 1.83], [1.0, 6.45, 2.53], [6.33, 8.31, 8.15], [9.31, 10.14, 1.95]], "Si": [[4.08, 4.49, 0.77], [3.79, 2.69, 7.28], [2.86, 2.12, 10.5], [2.14, 0.98, 4.96], [5.71, 9.74, 7.85], [10.09, 8.8, 2.35], [0.68, 2.82, 6.78], [0.02, 6.37, 1.19], [3.24, 0.17, 9.06], [5.87, 2.42, 4.99], [0.46, 4.04, 9.78], [0.52, 3.06, 3.75], [7.05, 10.68, 5.89], [4.95, 2.72, 2.23], [7.63, 7.4, 8.4], [8.83, 0.77, 7.44], [1.06, 8.98, 4.83], [9.0, 3.78, 4.43], [9.0, 8.65, 6.24], [8.69, 6.34, 3.21], [2.26, 5.45, 2.75], [0.96, 0.67, 9.95], [9.11, 3.24, 1.15], [5.81, 8.36, 5.23], [1.63, 7.05, 9.83], [3.32, 6.77, 5.22], [9.01, 0.1, 0.41], [2.44, 5.25, 7.66], [6.72, 5.21, 1.72], [0.53, 10.75, 7.19], [8.49, 3.45, 8.97], [4.73, 10.44, 4.65]]}}, "density": {"method": "The volume that VASP's r²SCAN+rVV10 gave after the learned potential's quench.", "known_error": "It was 4% from the measured density (root mean square) in 45 oxide glasses and dense films.", "g_per_cm3": 3.39}, "thermal_conductivity": {"method": "Calculated by the harmonic theory of Allen and Feldman, in r²SCAN+rVV10 without spin, by our plane-wave PAW DFT code. That relaxed the cell's atoms again at its volume, to 0.003 eV/Å, and found its force constants by perturbation theory, at 500 eV and Γ. They were interpolated to 4×4×4 wavevectors, with the long-ranged forces of the Born charges. A mode's diffusivity sums its couplings to the others by the heat flux, and we gave that sum's delta function a Gaussian's standard deviation of 1.6 meV, which is four spacings of the lower half of the modes. The modes have Bose–Einstein statistics, and the structure is frozen at every temperature. Anharmonicity, the long free paths of sound waves, any electrons' heat and a film's interfaces are left out.", "known_error": "It usually reads low, and it failed its check on films. For about 55 bulk oxide glasses at room temperature, it gave a median 0.8 of the measured value, and 0.65 to 1.1 for eight in ten. About a quarter of those were measured as diffusivities, which we multiplied by our own heat capacities. For 19 oxide and nitride films the median was 0.8 too, but that range was 0.5 to 1.6, and it predicted the changes between one laboratory's films no better than assuming none. In–Zn and In–Ga–Zn oxides read 0.45 to 0.75, and no oxide of Hf or Zr could be checked. Other temperatures are nearly unchecked, and the cold values can be much lower still, as Si₃N₄'s was at 100 K.", "at_300_k_w_per_m_k": 0.894, "along_x_y_and_z_at_300_k_w_per_m_k": [0.918, 0.897, 0.867], "by_temperature_w_per_m_k": {"100 K": 0.372, "150 K": 0.564, "200 K": 0.707, "250 K": 0.813, "300 K": 0.894, "400 K": 1.0, "500 K": 1.07, "600 K": 1.11}}, "dielectric_response": {"method": "Perturbation theory in r²SCAN+rVV10 by our DFT code, on a shifted 2×2×2 mesh, with the ions' part from the harmonic modes at Γ. One soft mode can dominate that part in a cell.", "known_error": "These weren't themselves checked against measurements. In 356 oxide cells both constants were a median 2% above those of a method in VASP, whose static constant erred by about 25% against measured oxides. That one was 1.6 to 1.8 times too high for five of nine films with much La or Zr, and only 0.4 to 0.6 of the four highest measured constants, those of Nb₂O₅, SrTa₂O₆, LaLuO₃ and a bismuth borate.", "electronic_dielectric_constant": 3.44, "static_dielectric_constant": 9.48, "mean_born_charges_e": {"Al": 2.81, "La": 3.96, "N": -2.36, "O": -1.91, "Si": 3.2}}, "run_times": ["r²SCAN+rVV10 relaxation, perturbation theory with a field and Allen–Feldman sums in our DFT code (99 atoms): 407 s on 16 vCPUs (AMD EPYC)."]}